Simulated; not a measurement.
{"formula": "RbLiF2", "space_group": "C2/c", "property": "surface energy and band edges", "of": {"face": "(1 1 0)", "termination": "LiF, with RbF at 0.60 Å beneath it as cut"}, "method": {"name": "r²SCAN on a slab, with HSE06 for the band edges that are marked so", "program": "dft", "known_error": "In our tests on ten faces, ionisation energies were on average 0.4 eV off in HSE06 and 0.8 in r²SCAN, and up to 1.1 and 1.7 too low (MgO), and seven faces' affinities 0.3 and 0.4 eV off on average, and up to 0.9 and 1.2; the surface energy is untested."}, "notes": ["The band edges are the crystal's own, and leave out the face's states in the gap.", "The cut breaks 12.3 Rb–F (2.83 to 2.98 Å) and 8.2 Li–F (1.80 to 1.87 Å) bonds per nm², for the two new faces together.", "The slab is bare and stoichiometric. A learned potential (PET-OMat) chose its cut and starting positions, from which r²SCAN relaxed it, with its middle held. A reconstruction may have been missed.", "The remaining notes are on the crystal's structure and ground state.", "The gap of a halide in r²SCAN is typically 25 to 35% too narrow, by our tests."], "caution": "Some of these results are doubtful; see the notes after them.", "structure": {"cell": {"a": 5.784, "b": 11.101, "c": 7.797, "beta": 96.1}, "sites": [["Rb", "8f", 0.2322, 0.0909, 0.4319], ["Li", "8f", 0.2429, 0.1982, 0.8608], ["F", "4e", 0, 0.3139, 0.25], ["F", "4e", 0, 0.8862, 0.25], ["F", "8f", 0.2096, 0.3607, 0.9159]], "relaxed_in": "r²SCAN", "starting_structure": "a calculated one from the Materials Project", "slab": {"atoms": 48, "thickness_A": 15.3, "surface_cell": {"a": 6.26, "b": 7.8, "gamma": 87.2}}}, "values": {"surface_energy_J_per_m2": 0.43, "ionisation_energy_eV": 7.7, "electron_affinity_eV": 0.39, "ionisation_energy_hse06_eV": 8.78, "electron_affinity_hse06_eV": 0.2, "filled_surface_states_above_valence_top_eV": 0.82, "tensile_surface_stress_averaged_over_directions_N_per_m": 0.5, "outer_atoms_move_out_from_slab_middle_A": {"F": 0.14, "Li": -0.25}}, "ground_state": {"method": "r²SCAN", "program": "dft", "energy_above_hull_meV_per_atom": 4, "magnetic_order": "none"}, "notes_on_the_results": {"notes": ["Relaxing forms new Li–F bonds of 1.84 Å in place of severed ones.", "It moves Li atoms by up to 1.5 Å, so the values are of a face that has rearranged, and may no longer end as it was cut.", "The gap is wider than any in our tests, so the band edges may be off by more than in those.", "Another cut of this face gives 0.43 J/m²."]}, "run_times": {"this_property": ["The learned potential PET-OMat, first guess at the structure, which DFT may not use (16 atoms): 11 s on 4 vCPUs (AMD EPYC).", "The learned potential PET-OMat, screening and relaxations of candidate slabs, 3 runs (at most 128 atoms): from 81 s (1 face) to 10 min (14 faces) on 16 vCPUs (AMD EPYC), summing to 13 min.", "r²SCAN relaxation in a fixed cell, 10 runs (9 k-points, cell with vacuum): from 10 s (32 atoms, 5 steps) to 36 s (48 atoms, 8 steps) on 16 vCPUs (AMD EPYC), summing to 3.1 min.", "r²SCAN single point, 10 runs: from 14 s (16 atoms, 4×4×4 k-mesh) to 42 s (32 atoms, 12 k-points, cell with vacuum) on 4 vCPUs (AMD EPYC), summing to 3.6 min.", "r²SCAN single point, 8 runs (cell with vacuum): from 12 s (32 atoms, 12 k-points) to 20 s (48 atoms, 16 k-points) on 16 vCPUs (AMD EPYC), summing to 2.1 min.", "r²SCAN single point with band energies, 5 runs (48 atoms, cell with vacuum): from 37 s (12 k-points, bands at 20 k-points) to 49 s (12 k-points, bands at 29 k-points) on 16 vCPUs (AMD EPYC), summing to 3.5 min.", "r²SCAN single point with band energies, 2 runs (16 atoms, bands at 1 k-point): 7 s (24 k-points) and 8 s (30 k-points) on 4 vCPUs (AMD EPYC).", "HSE06 single point with band energies (16 atoms, 24 k-points, bands at 2 k-points): 11 s on 16 vCPUs (AMD EPYC).", "HSE06 single point, 5 runs (32 atoms, cell with vacuum): from 24 s to 28 s (both of those: 6 k-points) on 16 vCPUs (AMD EPYC), summing to 2.1 min.", "Together these used 6.6 vCPU-hours.", "These runs were for 5 cuts of its faces together."]}}